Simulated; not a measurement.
{"material": "amorphous Zr₄₄La₂₂Si₂₀Hf₁₄ oxide", "nominal_atomic_percent": {"Hf": 4.84, "La": 7.61, "O": 65.4, "Si": 6.92, "Zr": 15.22}, "how_its_cells_were_made": "The learned potential PET-MAD-S 1.6 cooled 6 melts of about 102 atoms (starting temperature 3400 to 4300 K) at 76 to 95 K/ps, with its pressure corrected to DFT's, to 45% of their starting temperature, and then to 300 K in a few ps. VASP, in r²SCAN+rVV10 without spin, then relaxed each glass's atoms and volume at 0 K. Springs kept the hot anions from pairing. So fast a quench leaves more disorder than a real glass has, and the composition may really crystallise or unmix.", "cell": "Number 1 of 6. One cell's values scatter about the glass's.", "atoms_in_the_cell": {"Hf": 5, "La": 8, "O": 66, "Si": 7, "Zr": 15}, "structure": {"method": "A learned potential's quench, last relaxed in r²SCAN+rVV10 by our DFT code.", "cubic_cell_side_angstrom": 11.063, "positions_angstrom": {"Hf": [[9.88, 4.07, 4.86], [10.01, 6.72, 10.58], [2.59, 4.79, 3.96], [1.11, 1.86, 4.67], [3.83, 3.97, 8.6]], "La": [[5.83, 3.89, 5.89], [8.62, 9.85, 9.28], [3.34, 6.79, 6.55], [7.36, 10.79, 5.55], [7.13, 5.21, 9.77], [0.54, 4.61, 8.42], [0.24, 7.41, 2.51], [10.84, 0.19, 1.43]], "O": [[5.77, 4.28, 8.28], [1.75, 1.51, 6.74], [5.32, 2.4, 2.03], [2.68, 0.51, 4.45], [2.1, 3.03, 9.16], [2.75, 9.6, 6.4], [10.25, 6.04, 4.7], [0.87, 5.95, 10.4], [9.28, 3.64, 3.03], [4.47, 1.95, 5.61], [7.03, 6.59, 7.97], [2.05, 0.03, 0.67], [6.66, 4.56, 3.44], [9.91, 2.87, 0.31], [6.86, 1.8, 7.13], [8.19, 2.93, 9.35], [9.42, 9.37, 2.01], [4.45, 2.01, 8.16], [5.14, 8.41, 2.05], [3.11, 11.06, 8.73], [8.37, 0.66, 2.54], [10.75, 8.68, 10.26], [10.02, 5.8, 1.26], [4.08, 1.84, 10.92], [1.22, 5.15, 2.48], [6.31, 6.28, 1.01], [7.04, 9.57, 3.38], [10.21, 2.23, 5.68], [4.96, 8.17, 7.42], [4.37, 5.47, 4.65], [7.11, 10.09, 0.81], [0.09, 8.4, 4.92], [4.6, 11.02, 2.16], [0.27, 2.04, 2.85], [2.2, 8.61, 9.3], [3.01, 2.86, 3.36], [3.91, 4.65, 10.69], [7.34, 2.29, 0.62], [10.63, 2.31, 8.27], [2.3, 7.76, 1.07], [8.43, 4.07, 6.23], [1.79, 6.63, 4.64], [6.43, 0.75, 9.63], [9.14, 0.59, 10.59], [9.05, 0.38, 7.35], [0.28, 0.01, 5.21], [5.19, 10.48, 4.68], [3.45, 4.37, 6.69], [5.62, 7.69, 4.39], [9.51, 5.42, 9.27], [4.58, 10.01, 10.91], [11.02, 9.47, 7.78], [3.82, 5.22, 2.21], [4.54, 7.53, 10.21], [3.48, 9.06, 3.62], [8.15, 7.61, 10.6], [1.18, 9.64, 2.63], [7.6, 9.03, 7.02], [5.35, 10.81, 7.48], [2.85, 5.85, 8.65], [6.62, 1.87, 4.26], [0.69, 6.52, 6.97], [1.68, 2.92, 0.72], [0.66, 11.03, 9.47], [0.94, 3.91, 4.97], [6.4, 8.94, 9.25]], "Si": [[8.65, 2.12, 10.68], [5.25, 9.1, 3.65], [8.01, 10.16, 2.2], [0.33, 6.9, 5.47], [6.55, 8.08, 7.8], [5.81, 1.15, 8.2], [0.76, 9.37, 9.2]], "Zr": [[4.2, 9.37, 9.0], [2.84, 6.47, 10.6], [3.5, 0.5, 6.62], [2.27, 1.25, 10.07], [3.09, 9.56, 1.59], [1.72, 9.68, 4.68], [6.18, 8.16, 0.24], [5.64, 0.72, 0.51], [5.51, 6.17, 2.96], [4.57, 1.31, 3.72], [7.41, 2.77, 2.69], [0.03, 0.47, 7.28], [3.57, 3.4, 1.22], [11.05, 3.81, 1.64], [8.83, 2.47, 7.45]]}}, "density": {"method": "The volume that VASP's r²SCAN+rVV10 gave after the learned potential's quench.", "known_error": "It was 4% from the measured density (root mean square) in 45 oxide glasses and dense films.", "g_per_cm3": 5.67}, "thermal_conductivity": {"method": "Calculated by the harmonic theory of Allen and Feldman, in r²SCAN+rVV10 without spin, by our plane-wave PAW DFT code. That relaxed the cell's atoms again at its volume, to 0.003 eV/Å, and found its force constants by perturbation theory, at 500 eV and Γ. They were interpolated to 4×4×4 wavevectors, with the long-ranged forces of the Born charges. A mode's diffusivity sums its couplings to the others by the heat flux, and we gave that sum's delta function a Gaussian's standard deviation of 1.1 meV, which is four spacings of the lower half of the modes. The modes have Bose–Einstein statistics, and the structure is frozen at every temperature. Anharmonicity, the long free paths of sound waves, any electrons' heat and a film's interfaces are left out.", "known_error": "It usually reads low, and it failed its check on films. For about 55 bulk oxide glasses at room temperature, it gave a median 0.8 of the measured value, and 0.65 to 1.1 for eight in ten. About a quarter of those were measured as diffusivities, which we multiplied by our own heat capacities. For 19 oxide and nitride films the median was 0.8 too, but that range was 0.5 to 1.6, and it predicted the changes between one laboratory's films no better than assuming none. In–Zn and In–Ga–Zn oxides read 0.45 to 0.75, and no oxide of Hf or Zr could be checked. Other temperatures are nearly unchecked, and the cold values can be much lower still, as Si₃N₄'s was at 100 K.", "cautions": ["Some of these results are doubtful; see the notes after them."], "at_300_k_w_per_m_k": 0.751, "along_x_y_and_z_at_300_k_w_per_m_k": [0.751, 0.752, 0.751], "by_temperature_w_per_m_k": {"100 K": 0.374, "150 K": 0.519, "200 K": 0.624, "250 K": 0.699, "300 K": 0.751, "400 K": 0.817, "500 K": 0.853, "600 K": 0.875}, "notes_on_the_results": {"cautions": ["In this cell, some interpolated modes away from Γ are imaginary, and are left out."]}}, "dielectric_response": {"method": "Perturbation theory in r²SCAN+rVV10 by our DFT code, on a shifted 2×2×2 mesh, with the ions' part from the harmonic modes at Γ. One soft mode can dominate that part in a cell.", "known_error": "These weren't themselves checked against measurements. In 356 oxide cells both constants were a median 2% above those of a method in VASP, whose static constant erred by about 25% against measured oxides. That one was 1.6 to 1.8 times too high for five of nine films with much La or Zr, and only 0.4 to 0.6 of the four highest measured constants, those of Nb₂O₅, SrTa₂O₆, LaLuO₃ and a bismuth borate.", "electronic_dielectric_constant": 4.02, "static_dielectric_constant": 19.6, "mean_born_charges_e": {"Hf": 4.58, "La": 4.24, "O": -2.36, "Si": 3.45, "Zr": 4.97}}, "run_times": ["r²SCAN+rVV10 relaxation, perturbation theory with a field and Allen–Feldman sums in our DFT code (101 atoms): 690 s on 16 vCPUs (AMD EPYC)."]}